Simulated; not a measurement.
{"formula": "BiMg2GaO6", "space_group": "R3", "property": "second-order optical susceptibility", "method": {"name": "r²SCAN perturbation theory to third order, for the electrons at low frequency with the ions held", "program": "The DFT code, with our own scripts for the figures over directions", "known_error": "In our tests on 17 crystals with gaps over 1.5 eV in r²SCAN, a main entry was typically 15% from the one measured with infrared light and at worst 3 times it, in NaNO₂, and small entries were far rougher."}, "notes": ["The response has local fields but no excitons, and keeps r²SCAN's own gap, which is about 1.8 eV on its k-mesh, though a mesh can miss the band edges.", "d is half of χ⁽²⁾, in Voigt's notation with x along a and z along c. Symmetry, and Kleinman's at low frequency, gives the entries that aren't listed, and all change sign in the inverted crystal.", "A powder's d is Kurtz and Perry's root mean square over orientations, which ignores phase matching. The largest d is a size, without its sign.", "Where a cation has a lone pair, as Pb, Bi and Sn can, r²SCAN can greatly overstate the polar distortion, as it did in PbTiO₃ and Sn₂P₂S₆.", "The tests that give the known error had no compound of Bi.", "The values leave out spin–orbit coupling.", "The remaining notes are on the crystal's structure and ground state.", "The gap in r²SCAN is typically 20 to 30% too narrow, by our tests."], "structure": {"cell": {"a": 5.212, "c": 13.942}, "sites": [["Bi", "3a", 0, 0, 0], ["Mg", "3a", 0, 0, 0.2085], ["Mg", "3a", 0, 0, 0.7103], ["Ga", "3a", 0, 0, 0.4981], ["O", "9b", 0.0134, 0.6989, 0.1052], ["O", "9b", 0.0416, 0.3741, 0.2682]], "relaxed_in": "r²SCAN", "starting_structure": "a calculated one from the Alexandria database"}, "values": {"powder_d_pm_per_V": 8.55, "largest_d_with_pump_and_harmonic_polarised_alike_pm_per_V": 13.5, "light_polarised_for_that_d": "along c", "d_pm_per_V": {"d33": 13.5, "d22": -6.42, "d11": 5.58, "d31": 1.2}, "refractive_indices_for_light_polarised": {"across c": 2.138, "along c": 2.155}, "miller_ratio_pm_per_V": 0.184}, "ground_state": {"method": "r²SCAN", "program": "dft", "energy_above_hull_meV_per_atom": 36, "magnetic_order": "none"}, "notes_on_the_results": {"notes": ["Miller's ratio is the powder's d over the cube of the mean linear susceptibility. The run bounds its own numerical error at 0.01 pm/V in an entry of d."]}, "run_times": {"this_property": ["r²SCAN DFPT Raman tensors and χ⁽²⁾ with their ground state (10 atoms, 5×5×5 k-mesh, further k-points of its own for the field's response): 83 s on 16 vCPUs (AMD EPYC)."]}}